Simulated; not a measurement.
{"formula": "GdSF", "space_group": "P4/nmm", "property": "electric field gradients and quadrupole couplings", "method": {"name": "r²SCAN", "program": "dft", "known_error": "In our tests on 74 crystals, none a known magnet or with a U, 83 quadrupole couplings lay typically 10% from the measured ones, but small ones can be far off, and in four salts with nearly degenerate d orbitals Fe's Mössbauer splittings were mostly 1.6 to 3 times too large."}, "notes": ["The gradients are for atoms at rest. Vzz is the tensor's principal value of largest size. A coupling is the size of eQVzz/h, for the isotope's tabulated quadrupole moment Q (Stone, IAEA, INDC(NDS)-0833, 2021).", "Spin–orbit coupling is left out, which can move the gradients at and beside Gd. In our tests it moved some heavy elements' by next to nothing, and Bi's in Bi₂Se₃ by over half.", "The gradient at Gd is less sure than the known error says: in our tests on three metals, Gd's was 0.4 to 1.6 times the measured one.", "The gradients are those of the magnetic state, whose order, uneven filling of the orbitals or slight distortion can give a site a gradient or an asymmetry that the structure's symmetry forbids. Where it makes a site's atoms differ, the largest is given. An NQR line leaves out the hyperfine field of that order, which would split it.", "The remaining notes are on the crystal's structure and ground state.", "The gap in r²SCAN is typically 20 to 30% too narrow, by our tests.", "r²SCAN can choose the wrong magnetic order, or give one to a crystal that really has none."], "values": {"sites": {"Gd": {"Vzz_1e21_V_per_m2": 3.41, "asymmetry": 0.01, "isotope": "155Gd", "quadrupole_coupling_size_MHz": 105, "highest_NQR_line_MHz": 52.4}, "S": {"Vzz_1e21_V_per_m2": -2.69, "asymmetry": 0.0, "Vzz_axis": "along c (towards a neighbouring Gd)", "isotope": "33S", "quadrupole_coupling_size_MHz": 4.52, "highest_NQR_line_MHz": 2.26}, "F": {"Vzz_1e21_V_per_m2": 1.53, "asymmetry": 0.0}}}, "structure": {"origin_choice": 2, "cell": {"a": 3.836, "c": 6.859}, "sites": [["Gd", "2c", 0.25, 0.25, 0.2287], ["S", "2c", 0.25, 0.25, 0.6465], ["F", "2a", 0.75, 0.25, 0]], "relaxed_in": "r²SCAN", "starting_structure": "a measured one from the Crystallography Open Database"}, "ground_state": {"method": "r²SCAN", "program": "dft", "energy_above_hull_meV_per_atom": 0, "magnetic_order": "antiferromagnetic"}, "notes_on_the_results": {"notes": ["By Löwdin's projections, S's p orbital along the axis of Vzz holds 1.63 electrons, and the two across it 1.57 each on average. These counts move charge from anions to cations, so they compare only between sites with like neighbours, and to about 0.03 electron. In our tests an imbalance of under 0.2 electron followed the gradient poorly."]}, "run_times": {"this_property": ["r²SCAN single point with electric field gradients (12 atoms, 250 k-points, spin-polarised): 19 s on 16 vCPUs (AMD EPYC).", "r²SCAN single point (12 atoms, 250 k-points, spin-polarised): 21 s on 16 vCPUs (AMD EPYC).", "Together these used 11 vCPU-minutes."]}}